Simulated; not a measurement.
{"formula": "MgCdTeSe", "space_group": "R3m", "property": "Seebeck coefficient against doping and temperature", "of": {"carriers": "electrons"}, "method": {"name": "Boltzmann equation at a constant relaxation time, on r²SCAN's bands with spin–orbit coupling and without rVV10", "program": "The DFT code and BoltzTraP2 26.3.1", "known_error": "In our only tests with gaps over 1 eV in r²SCAN, on three oxides and TiCoSb, whose gaps reach 2.2 eV, it fell short of all 14 measured coefficients, typically by a third."}, "notes": ["BoltzTraP2 interpolated the bands from 120 k-points that symmetry leaves distinct, and misses further points near the edges by about 1 meV.", "Each mass is that of one parabolic band with as many electrons and the same conductivity or Seebeck coefficient.", "The values without an axis are for grains of all orientations side by side.", "While one sign of carrier conducts, the coefficient depends on how the relaxation time changes with energy, and not on its length. The second set of values has scattering in proportion to the density of states, which in doped crystals missed measurements by more, nearly always falling short, and sometimes had the wrong sign.", "The highest power factor is sought among the dopings of 10¹⁷ to 10²¹ per cm³ that give the coefficient the carriers' own sign, and leave the Fermi level within 0.5 eV of the gap.", "Doping only moves the Fermi level in the static crystal's bands, which is crude at 10²¹ per cm³. Phonon drag and polarons are left out, and whether the crystal can be so doped or so heated isn't calculated.", "The remaining notes are on the crystal's structure and ground state.", "The gap in r²SCAN+rVV10 is typically 20 to 30% too narrow, by our tests.", "With spin–orbit coupling a gap in r²SCAN+rVV10 is usually too narrow, so it needn't be nearer the real one than the gap without."], "caution": "Some of these results are doubtful; see the notes after them.", "structure": {"cell": {"a": 4.409, "c": 21.656}, "sites": [["Mg", "3a", 0, 0, 0], ["Cd", "3a", 0, 0, 0.4864], ["Te", "3a", 0, 0, 0.8709], ["Se", "3a", 0, 0, 0.364]], "relaxed_in": "r²SCAN+rVV10", "starting_structure": "a calculated one from the Alexandria database"}, "values": {"net_doping_per_cm3": [1e+18, 1e+19, 1e+20, 1e+21], "seebeck_coefficient_microvolt_per_K": {"300 K": [-263, -100, -28, null], "600 K": [-355, -172, -55, null], "900 K": [-412, -222, -83, null]}, "seebeck_coefficient_with_scattering_by_density_of_states_microvolt_per_K": {"300 K": [-212, -64, -9, null], "600 K": [-298, -120, -19, null], "900 K": [-350, -163, -32, null]}, "seebeck_coefficient_by_axis_microvolt_per_K": {"a": {"300 K": [-262, -100, -27, null], "600 K": [-354, -170, -54, null], "900 K": [-410, -221, -82, null]}, "c": {"300 K": [-264, -102, -28, null], "600 K": [-356, -173, -56, null], "900 K": [-414, -224, -85, null]}}, "conductivity_over_relaxation_time_1e18_per_ohm_m_s": {"300 K": [0.16, 1.5, 11, null], "600 K": [0.15, 1.4, 11, null], "900 K": [0.14, 1.4, 11, null]}, "conductivity_over_relaxation_time_by_axis_1e18_per_ohm_m_s": {"a": {"300 K": [0.16, 1.5, 11, null], "600 K": [0.15, 1.4, 11, null], "900 K": [0.14, 1.3, 10, null]}, "c": {"300 K": [0.17, 1.6, 12, null], "600 K": [0.16, 1.5, 12, null], "900 K": [0.15, 1.4, 12, null]}}, "undoped_seebeck_coefficient_microvolt_per_K": {"900 K": -360}, "undoped_seebeck_coefficient_with_scattering_by_density_of_states_microvolt_per_K": {"900 K": -709}, "undoped_seebeck_coefficient_by_axis_microvolt_per_K": {"a": {"900 K": -195}, "c": {"900 K": -821}}, "undoped_conductivity_over_relaxation_time_1e18_per_ohm_m_s": {"900 K": 0.0013}, "undoped_conductivity_over_relaxation_time_by_axis_1e18_per_ohm_m_s": {"a": {"900 K": 0.0015}, "c": {"900 K": 0.0011}}, "undoped_carriers_of_each_sign_per_cm3": {"900 K": 7000000000000000.0}, "fermi_level_above_the_conduction_band_bottom_eV": {"300 K": [-0.01, 0.09, 0.39, null], "600 K": [-0.08, 0.07, 0.38, null], "900 K": [-0.18, 0.02, 0.36, null]}, "conductivity_mass_in_electron_masses": {"300 K": [0.17, 0.18, 0.25, null], "600 K": [0.19, 0.2, 0.25, null], "900 K": [0.2, 0.21, 0.26, null]}, "seebeck_mass_in_electron_masses": {"300 K": [0.16, 0.17, 0.2, null], "600 K": [0.17, 0.17, 0.2, null], "900 K": [0.18, 0.18, 0.21, null]}, "highest_power_factor_over_relaxation_time_1e10_W_per_m_K2_s": {"300 K": 1.6, "600 K": 4.4, "900 K": 8.0}, "doping_at_that_power_factor_per_cm3": {"300 K": 6e+18, "600 K": 2e+19, "900 K": 4e+19}, "seebeck_coefficient_at_that_power_factor_microvolt_per_K": {"300 K": -134, "600 K": -133, "900 K": -132}, "gap_of_these_bands_eV": 1.3}, "ground_state": {"method": "r²SCAN+rVV10", "program": "dft", "energy_above_hull_meV_per_atom": 72, "magnetic_order": "none"}, "notes_on_the_results": {"notes": ["The bands have a gap of 1.30 eV, against a gap of 1.56 eV without spin–orbit coupling.", "Within 0.3 eV of their bottom, the conduction bands have minima at Γ (one valley).", "The undoped values hang on the gap, and the coefficient above all on the assumption that electrons and holes have the same relaxation time. At 900 K they hold only for a perfect crystal, since a real one's defects can outnumber so few carriers. At 300 and 600 K the gap is too wide for the sums to give them.", "A null Seebeck coefficient at one doping is where the Fermi level would lie over 0.5 eV beyond the gap, which wasn't calculated."]}, "run_times": {"this_property": ["r²SCAN single point, 2 runs (4 atoms): 7 s (108 k-points) and 10 s (338 k-points) on 4 vCPUs (AMD EPYC).", "r²SCAN single point with band energies, 2 runs (4 atoms, 108 k-points): 6 s (bands at 3 k-points) and 11 s (bands at 68 k-points) on 4 vCPUs (AMD EPYC).", "r²SCAN+SOC single point with band energies, 4 runs (4 atoms, 108 k-points): from 12 s (bands at 3 k-points) to 24 s (bands at 54 k-points) on 4 vCPUs (AMD EPYC), summing to 78 s.", "BoltzTraP2, band interpolation and Boltzmann transport (4 atoms, 8 bands, 120 irreducible k-points): 9 s on 4 vCPUs (AMD EPYC).", "BoltzTraP2, band interpolation and search for valleys (4 atoms, 8 bands, 120 irreducible k-points): 10 s on 4 vCPUs (AMD EPYC).", "Together these used 8.7 vCPU-minutes."]}}